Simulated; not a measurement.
{"material": "ZrO2 with Y on 6.25% of the cation sites and Cl on 3.12% of the anion sites, stress-free", "wanted": "its permittivity, stiffness and piezoelectric constants", "series": ["ZrO2 with 2 Y on cation sites and 2 X on anion sites, in a cell of 32 formula units, stress-free: the element X changes", "Fluorite oxides with 2 Y on cation sites and 2 Cl on anion sites, in a cell of 32 formula units, stress-free: the host changes", "ZrO2 with 2 X on cation sites and 2 Cl on anion sites, in a cell of 32 formula units, stress-free: the element X changes", "ZrO2 with n Y on cation sites and n Cl on anion sites, in a cell of 32 formula units, stress-free: the number n changes"], "method": "Plane-wave PAW DFT in our DFT code, at 0 K, in a neutral periodic cell of 32 formula units, Zr30Y2O62Cl2, with a smooth cutoff centred at 570 eV (510 in HSE06). Structures were searched with the learned potential PET-MAD, and relaxed on the forces of r²SCAN+rVV10. The cations are in one fixed quasi-random arrangement. Vacancies and guest anions are on the lowest sites that a search of each stress-free phase found. The search for the tetragonal phase leans against forms in which Hf and Zr lose their eighth bond, so such a form can lie lower. The cell's edges are relaxed and its angles held, but for the monoclinic one. Values in r²SCAN, PBEsol, LDA and HSE06 are each relaxed again in that functional, on its own lattice. Gaps are between the last filled and the first empty level on four k-points that include Γ, after a search for lower electronic states. Optical permittivities and Born charges are by perturbation theory, on k-points that our DFT code refines. The ions' harmonic response, the stiffness and the Berry phases are by finite differences on the k-point (¼, ¼, ¼), and in HSE06 on those four points.", "definitions": "Permittivities are relative and at fixed strain, stiffnesses are at fixed field, and piezoelectric constants are the proper ones. All are those of one domain, with no part from moving walls, hopping defects or a change of phase. Axes 1, 2 and 3 are x, y and z, which lie along or near each cell's a, b and c. In the polar phase a is the long axis, and c points along the polarisation as counted from the fluorite structure. The tetragonal phase has a cell like the fluorite's, and its fourfold axis is that of its largest shift, which is usually a. d33f is along c, with the plane across it clamped. A mean is a third of the trace. The effective polar frequency is that at which one vibration with all the Born charges' strength would give the ions' part of the permittivity. The shifts are means along axis 3, for a field or a strain along it, and linearity is tested only there. Coordinations are Hoppe's effective ones.", "known_errors": ["Mean errors of r²SCAN+rVV10 against measurements at room temperature, with marks that were set beforehand: monoclinic and polar fluorites' static permittivity, 17% on 4 values (mark 25%); bulk yttria-stabilised zirconia's static permittivity, 21% on 4 values (mark 20%) and 44% on 1 change with doping, which misses; doped tetragonal and cubic films' static permittivity, 41% on 6 values (mark 25%), which misses; yttria-stabilised zirconia's optical permittivity, 9% on 1 value (mark 10%).", "For HfO2 and its alloys alone, the sizes were off by these amounts: static permittivity −31 to +145% (8 values).", "For ZrO2 and its alloys alone, the sizes were off by these amounts: static permittivity −11 to +27% (6 values); optical permittivity +9% (1 value).", "Laboratories differ by up to about half on these permittivities. Stiffnesses, piezoelectric constants, strained films and uncompensated vacancies weren't checked against measurements.", "Against denser k-meshes, in one or two doped cells, the semilocal permittivities, stiffnesses and e33 moved by 0.2% at most, and the shears' e by under 2%, but the one k-point splits tetragonal HfO2's two equal principal values by up to 6%.", "In 16 polar cells VASP, along our DFT code's patterns of shifts, differed on average by 2.9% in the ions' part of ε33, 3.7% in e33 and 0.6% in C33.", "In 3 doped hafnias, the standard deviation between two or three quasi-random arrangements was 0 to 2% in the monoclinic phase's mean static permittivity, 1 to 5% in the polar one's, 18 to 39% in the tetragonal one's and 7 to 43% in e33.", "In 5 doped zirconias, the standard deviation between two or three quasi-random arrangements was 0 to 1% in the monoclinic phase's mean static permittivity, 1 to 10% in the polar one's, 2 to 7% in the tetragonal one's and 3 to 32% in e33."], "doubts": ["Some of these results are doubtful; see the notes after them."], "phases": {"polar orthorhombic (Pca2₁)": {"mean_static_permittivity": {"r²SCAN+rVV10": 25.9, "r²SCAN": 27.0, "PBEsol": 27.2, "LDA": 25.1, "HSE06": 26.0}, "static_permittivity_11_22_33": {"r²SCAN+rVV10": [22.2, 27.2, 28.2], "r²SCAN": [22.9, 28.5, 29.4], "PBEsol": [23.5, 29.2, 28.9], "LDA": [21.8, 26.8, 26.6], "HSE06": [22.0, 27.6, 28.5]}, "mean_optical_permittivity": {"r²SCAN+rVV10": 5.05, "r²SCAN": 5.02, "PBEsol": 5.51, "LDA": 5.5, "HSE06": 4.67}, "e33_C_per_m2": {"r²SCAN+rVV10": -1.96, "r²SCAN": -1.86, "PBEsol": -1.87, "LDA": -2.06, "HSE06": -1.86}, "e31_C_per_m2": {"r²SCAN+rVV10": -1.72, "r²SCAN": -2.09, "PBEsol": -1.61, "LDA": -1.23, "HSE06": -2.29}, "e32_C_per_m2": {"r²SCAN+rVV10": -2.07, "r²SCAN": -2.13, "PBEsol": -1.96, "LDA": -1.85, "HSE06": -2.09}, "e15_C_per_m2": {"r²SCAN+rVV10": -0.26, "r²SCAN": -0.33, "PBEsol": -0.26, "LDA": -0.18, "HSE06": -0.37}, "e24_C_per_m2": {"r²SCAN+rVV10": 0.66, "r²SCAN": 0.65, "PBEsol": 0.7, "LDA": 0.7, "HSE06": 0.56}, "d33_pm_per_V": {"r²SCAN+rVV10": -3.9, "r²SCAN": -3.2, "PBEsol": -3.9, "LDA": -4.9, "HSE06": -3.1}, "d31_pm_per_V": {"r²SCAN+rVV10": -2.3, "r²SCAN": -4.2, "PBEsol": -2.1, "LDA": -0.3, "HSE06": -5.3}, "d32_pm_per_V": {"r²SCAN+rVV10": -3.8, "r²SCAN": -3.7, "PBEsol": -3.7, "LDA": -3.5, "HSE06": -3.2}, "d15_pm_per_V": {"r²SCAN+rVV10": -3.1, "r²SCAN": -4.2, "PBEsol": -3.2, "LDA": -2.0, "HSE06": -5.0}, "d24_pm_per_V": {"r²SCAN+rVV10": 8.2, "r²SCAN": 8.4, "PBEsol": 9.4, "LDA": 8.8, "HSE06": 6.9}, "d33f_pm_per_V": {"r²SCAN+rVV10": -5.86, "r²SCAN": -5.49, "PBEsol": -5.77, "LDA": -6.22, "HSE06": -5.29}, "C11_C22_C33_GPa": {"r²SCAN+rVV10": [353, 349, 335], "r²SCAN": [325, 347, 339], "PBEsol": [343, 338, 325], "LDA": [380, 355, 333], "HSE06": [314, 359, 352]}, "C23_C13_C12_GPa": {"r²SCAN+rVV10": [112, 98, 138], "r²SCAN": [110, 88, 123], "PBEsol": [112, 100, 137], "LDA": [119, 117, 158], "HSE06": [112, 82, 117]}, "C44_C55_C66_GPa": {"r²SCAN+rVV10": [80, 84, 115], "r²SCAN": [78, 77, 109], "PBEsol": [75, 79, 109], "LDA": [80, 89, 119], "HSE06": [81, 74, 109]}, "Hill_bulk_and_shear_moduli_GPa": {"r²SCAN+rVV10": [192, 100], "r²SCAN": [183, 97], "PBEsol": [189, 95], "LDA": [205, 101], "HSE06": [182, 98]}, "gap_eV": {"r²SCAN+rVV10": 4.29, "r²SCAN": 4.3, "PBEsol": 3.77, "LDA": 3.78, "HSE06": 5.43}, "lattice_constants_A": {"r²SCAN+rVV10": [5.313, 5.113, 5.123], "r²SCAN": [5.33, 5.125, 5.14], "PBEsol": [5.297, 5.101, 5.109], "LDA": [5.254, 5.065, 5.066], "HSE06": [5.312, 5.111, 5.126]}, "what_explains_them_in_r²SCAN+rVV10": {"volume_per_cation_site_A3": 34.79, "density_g_per_cm3": 5.933, "by_element": {"Y": {"coordination": 6.5, "bond_A": 2.28, "bader_charge_e": 2.24, "mean_born_charge_e": 3.99, "shift_against_O_pm_per_MV_per_cm": 1.36, "shift_against_O_pm_per_percent_of_strain": -2.64}, "Zr": {"coordination": 6.6, "bond_A": 2.151, "bader_charge_e": 2.68, "mean_born_charge_e": 5.35, "shift_against_O_pm_per_MV_per_cm": 0.95, "shift_against_O_pm_per_percent_of_strain": -1.27}, "O": {"coordination": 3.4, "bond_A": 2.153, "bader_charge_e": -1.35, "mean_born_charge_e": -2.68}, "Cl": {"coordination": 3.1, "bond_A": 2.521, "bader_charge_e": -0.7, "mean_born_charge_e": -1.19, "shift_against_O_pm_per_MV_per_cm": -0.43, "shift_against_O_pm_per_percent_of_strain": 1.4}}, "largest_shear_stress_that_the_held_shape_leaves_GPa": 2.2, "anions'_mean_polar_shift_A": 0.304, "vacancies'_and_guest_anions'_sites": [{"what": "Cl", "bonded_sites": ["Y", "Zr", "Zr"], "nearest_dopant_A": 2.2}, {"what": "Cl", "bonded_sites": ["Zr", "Zr", "Zr"], "nearest_dopant_A": 3.6}], "effective_polar_frequency_per_cm": 292, "ions'_part_of_the_permittivity_33": {"linear": 23.2, "between fields of ±1 MV/cm": 23.2}, "with_the_ions_clamped": {"e33_C_per_m2": 0.6, "C33_GPa": 400}, "ions'_part_of_e33_C_per_m2": {"linear": -2.56, "between strains of ±0.5%": -2.56}}}, "tetragonal (P4₂/nmc)": {"mean_static_permittivity": {"r²SCAN+rVV10": 61.6, "r²SCAN": 43.5, "PBEsol": 59.9, "LDA": 48.9, "HSE06": 39.6}, "static_permittivity's_principal_values": {"r²SCAN+rVV10": [19.4, 69.8, 95.6], "r²SCAN": [19.4, 43.2, 67.9], "PBEsol": [21.0, 63.2, 95.7], "LDA": [20.7, 52.0, 74.1], "HSE06": [20.9, 45.4, 52.4]}, "mean_optical_permittivity": {"r²SCAN+rVV10": 5.03, "r²SCAN": 4.98, "PBEsol": 5.5, "LDA": 5.52, "HSE06": 4.63}, "Hill_bulk_and_shear_moduli_GPa": {"r²SCAN+rVV10": [175, 48]}, "gap_eV": {"r²SCAN+rVV10": 4.07, "r²SCAN": 4.16, "PBEsol": 3.56, "LDA": 3.48, "HSE06": 5.26}, "lattice_constants_A": {"r²SCAN+rVV10": [5.273, 5.136, 5.154], "r²SCAN": [5.312, 5.154, 5.17], "PBEsol": [5.25, 5.123, 5.142], "LDA": [5.179, 5.085, 5.104], "HSE06": [5.306, 5.143, 5.157]}, "share_of_Hf_and_Zr_with_eight_bonds_of_those_that_vacancies_allow": {"r²SCAN+rVV10": 0.73, "r²SCAN": 0.5, "PBEsol": 0.7, "LDA": 0.8, "HSE06": 0.33}, "what_explains_them_in_r²SCAN+rVV10": {"volume_per_cation_site_A3": 34.9, "density_g_per_cm3": 5.914, "by_element": {"Y": {"coordination": 7.2, "bond_A": 2.293, "bader_charge_e": 2.25, "mean_born_charge_e": 3.95, "shift_against_O_pm_per_MV_per_cm": 4.03}, "Zr": {"coordination": 6.2, "bond_A": 2.142, "bader_charge_e": 2.68, "mean_born_charge_e": 5.39, "shift_against_O_pm_per_MV_per_cm": 5.44}, "O": {"coordination": 3.2, "bond_A": 2.148, "bader_charge_e": -1.35, "mean_born_charge_e": -2.7}, "Cl": {"coordination": 3.9, "bond_A": 2.633, "bader_charge_e": -0.69, "mean_born_charge_e": -1.21, "shift_against_O_pm_per_MV_per_cm": -0.4}}, "largest_shear_stress_that_the_held_shape_leaves_GPa": 0.7, "anions'_mean_tetragonal_shift_along_a_b_c_A": [0.32, 0.01, 0.01], "vacancies'_and_guest_anions'_sites": [{"what": "Cl", "bonded_sites": ["Zr", "Zr", "Zr", "Zr"], "nearest_dopant_A": 4.1}, {"what": "Cl", "bonded_sites": ["Zr", "Zr", "Zr", "Zr"], "nearest_dopant_A": 5.5}], "effective_polar_frequency_per_cm": 178, "ions'_part_of_the_permittivity_33": {"linear": 88.0, "between fields of ±1 MV/cm": 118.8}}}, "monoclinic (P2₁/c)": {"mean_static_permittivity": {"r²SCAN+rVV10": 20.2, "r²SCAN": 20.7, "PBEsol": 21.1, "LDA": 19.8, "HSE06": 19.9}, "static_permittivity's_principal_values": {"r²SCAN+rVV10": [17.0, 21.3, 22.4], "r²SCAN": [17.4, 21.9, 22.9], "PBEsol": [17.6, 22.2, 23.6], "LDA": [16.6, 20.7, 22.1], "HSE06": [17.0, 20.8, 21.8]}, "mean_optical_permittivity": {"r²SCAN+rVV10": 4.91, "r²SCAN": 4.88, "PBEsol": 5.33, "LDA": 5.33, "HSE06": 4.53}, "Hill_bulk_and_shear_moduli_GPa": {"r²SCAN+rVV10": [165, 91]}, "gap_eV": {"r²SCAN+rVV10": 4.14, "r²SCAN": 4.11, "PBEsol": 3.58, "LDA": 3.61, "HSE06": 5.19}, "lattice_constants_A": {"r²SCAN+rVV10": [5.271, 5.155, 5.3], "r²SCAN": [5.306, 5.181, 5.302], "PBEsol": [5.275, 5.153, 5.282], "LDA": [5.219, 5.108, 5.248], "HSE06": [5.305, 5.182, 5.275]}, "what_explains_them_in_r²SCAN+rVV10": {"angles_deg": [90.0, 90.0, 98.8], "volume_per_cation_site_A3": 35.58, "density_g_per_cm3": 5.801, "by_element": {"Y": {"coordination": 6.5, "bond_A": 2.28, "bader_charge_e": 2.24, "mean_born_charge_e": 3.98, "shift_against_O_pm_per_MV_per_cm": 0.59}, "Zr": {"coordination": 6.6, "bond_A": 2.147, "bader_charge_e": 2.67, "mean_born_charge_e": 5.28, "shift_against_O_pm_per_MV_per_cm": 0.6}, "O": {"coordination": 3.4, "bond_A": 2.151, "bader_charge_e": -1.34, "mean_born_charge_e": -2.64}, "Cl": {"coordination": 3.6, "bond_A": 2.61, "bader_charge_e": -0.71, "mean_born_charge_e": -1.22, "shift_against_O_pm_per_MV_per_cm": 0.22}}, "vacancies'_and_guest_anions'_sites": [{"what": "Cl", "bonded_sites": ["Y", "Zr", "Zr"], "nearest_dopant_A": 2.1}, {"what": "Cl", "bonded_sites": ["Zr", "Zr", "Zr"], "nearest_dopant_A": 3.6}], "effective_polar_frequency_per_cm": 335, "ions'_part_of_the_permittivity_33": {"linear": 16.2, "between fields of ±1 MV/cm": 16.2}}}}, "changes": {"from": "ZrO2, stress-free", "the polar phase's mean static permittivity": {"r²SCAN+rVV10": 0.9, "r²SCAN": 1.2, "PBEsol": 0.8, "LDA": 0.6, "HSE06": 1.2, "methods_agree_on_the_sign": "yes"}, "the polar phase's e33, in C/m²": {"r²SCAN+rVV10": -0.3, "r²SCAN": -0.38, "PBEsol": -0.31, "LDA": -0.28, "HSE06": -0.45, "methods_agree_on_the_sign": "yes"}, "the polar phase's d33 with its plane clamped, in pm/V": {"r²SCAN+rVV10": -1.43, "r²SCAN": -1.59, "PBEsol": -1.48, "LDA": -1.46, "HSE06": -1.73, "methods_agree_on_the_sign": "yes"}, "the tetragonal phase's mean static permittivity": {"r²SCAN+rVV10": 12.9, "r²SCAN": -13.3, "PBEsol": 8.4, "LDA": 8.7, "HSE06": -12.7, "methods_agree_on_the_sign": "no"}, "the monoclinic phase's mean static permittivity": {"r²SCAN+rVV10": 0.4, "r²SCAN": 0.6, "PBEsol": 0.5, "LDA": 0.3, "HSE06": 0.7, "methods_agree_on_the_sign": "yes"}}, "r²SCAN+rVV10_structure_of_the_polar_phase": {"cell_A": [[10.626, 0.0, 0.0], [0.0, 10.226, 0.0], [0.0, 0.0, 10.246]], "fractional_positions": {"Y": "0.9886 0.9934 0.0038; 0.7382 0.4850 0.7390", "Zr": "0.9820 0.9983 0.4999; 0.0326 0.7915 0.7445; 0.0117 0.7678 0.2674; 0.9714 0.4423 0.0084; 0.9814 0.4950 0.5016; 0.0135 0.2559 0.7445; 0.0192 0.2570 0.2591; 0.7676 0.9895 0.7505; 0.7632 0.9905 0.2480; 0.7373 0.7545 0.0018; 0.7349 0.7575 0.4984; 0.7632 0.4909 0.2504; 0.7243 0.2500 0.0010; 0.7337 0.2548 0.4953; 0.4915 0.9920 0.0010; 0.4848 0.9901 0.4969; 0.5227 0.7593 0.7511; 0.5170 0.7567 0.2486; 0.4823 0.4901 0.9999; 0.4821 0.4905 0.4984; 0.5098 0.2544 0.7450; 0.5129 0.2609 0.2508; 0.2740 0.9993 0.7494; 0.2665 0.9929 0.2494; 0.2578 0.7693 0.9933; 0.2374 0.7586 0.4989; 0.2650 0.4955 0.7501; 0.2641 0.4951 0.2524; 0.2347 0.2585 0.0009; 0.2344 0.2628 0.5023", "O": "0.8731 0.8490 0.8727; 0.8882 0.8588 0.6234; 0.8655 0.8596 0.3796; 0.8795 0.8482 0.1353; 0.8145 0.5887 0.5498; 0.9346 0.5910 0.3131; 0.8148 0.5730 0.0614; 0.8654 0.3364 0.8794; 0.8801 0.3493 0.6205; 0.8666 0.3596 0.3759; 0.8702 0.3372 0.1363; 0.9372 0.0831 0.7988; 0.8128 0.0873 0.5626; 0.9328 0.0890 0.3165; 0.8048 0.0854 0.0687; 0.6229 0.8977 0.8772; 0.6373 0.8885 0.6251; 0.6148 0.8912 0.3743; 0.6346 0.8911 0.1252; 0.6826 0.6673 0.8272; 0.5721 0.6502 0.5777; 0.6832 0.6608 0.3167; 0.5674 0.6576 0.0713; 0.6025 0.3817 0.8753; 0.6195 0.3795 0.6117; 0.6150 0.3949 0.3700; 0.6287 0.3931 0.1233; 0.6812 0.1559 0.8180; 0.5669 0.1504 0.5708; 0.6811 0.1595 0.3175; 0.5596 0.1597 0.0739; 0.3806 0.8601 0.8712; 0.3871 0.8577 0.6219; 0.3646 0.8563 0.3705; 0.3920 0.8602 0.1222; 0.4358 0.5918 0.8213; 0.3178 0.5908 0.5672; 0.4327 0.5916 0.3208; 0.3157 0.5956 0.0709; 0.3597 0.3609 0.8744; 0.3793 0.3585 0.6250; 0.3651 0.3575 0.3747; 0.3795 0.3581 0.1251; 0.4341 0.0931 0.8249; 0.3197 0.0960 0.5714; 0.4333 0.0912 0.3196; 0.3130 0.0876 0.0670; 0.1374 0.9023 0.8737; 0.1386 0.9060 0.6220; 0.1165 0.9004 0.3788; 0.1443 0.8827 0.1309; 0.1956 0.6722 0.8073; 0.0680 0.6716 0.5585; 0.1827 0.6623 0.3179; 0.1141 0.3869 0.8789; 0.1327 0.3975 0.6270; 0.1172 0.3964 0.3788; 0.1292 0.4008 0.1313; 0.1847 0.1617 0.8161; 0.0662 0.1659 0.5619; 0.1850 0.1605 0.3208; 0.0652 0.1789 0.0727", "Cl": "0.9544 0.5722 0.7888; 0.0511 0.6649 0.0421"}}, "notes_on_the_results": {"doubts": ["In r²SCAN+rVV10, r²SCAN, PBEsol and HSE06 the tetragonal cell has distorted with the cell's own period, and only 33 to 73% of the Hf and Zr that could have eight bonds keep them. That can halve its permittivity.", "The tetragonal phase's ions don't respond linearly to fields of ±1 MV/cm in r²SCAN+rVV10, so its linear values may hold only for much smaller ones."]}, "run_times": ["one phase's search with PET-MAD, and its r²SCAN+rVV10 relaxations in our DFT code, 6 runs (96 atoms): 844 to 2,464 s each on 8 vCPUs (Intel Xeon).", "r²SCAN+rVV10 relaxations and responses to fields and strains, for 3 phases, in our DFT code (96 atoms): 3,279 s on 16 vCPUs (AMD EPYC).", "the phases relaxed again in r²SCAN, in our DFT code, with steps from PET-MAD (96 atoms): 229 s on 8 vCPUs (Intel Xeon).", "r²SCAN relaxations and responses to fields and strains, for 3 phases, in our DFT code (96 atoms): 1,099 s on 16 vCPUs (AMD EPYC).", "the phases relaxed again in PBEsol, in our DFT code, with steps from PET-MAD (96 atoms): 131 s on 8 vCPUs (Intel Xeon).", "PBEsol relaxations and responses to fields and strains, for 3 phases, in our DFT code (96 atoms): 1,305 s on 16 vCPUs (Intel Xeon).", "the phases relaxed again in LDA, in our DFT code, with steps from PET-MAD (96 atoms): 215 s on 8 vCPUs (Intel Xeon).", "LDA relaxations and responses to fields and strains, for 3 phases, in our DFT code (96 atoms): 1,111 s on 16 vCPUs (Intel Xeon 6975P-C).", "HSE06 relaxations and responses to fields and strains, for 3 phases, in our DFT code (96 atoms): 382 s on one H100."]}